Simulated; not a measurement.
{"formula": "Ni3S4", "space_group": "Fd-3m", "property": "relaxed structure and ground state", "method": {"name": "rVV10", "program": "VASP 6.6.1", "in_general": "The crystal is relaxed with density functional theory in VASP, a plane-wave PAW code, using rVV10, a nonlocal van der Waals functional, with spin. DFT starts from a learned potential's guess (PET-MAD or PET-OMat) where that lies near the starting structure, and from the starting structure too where the guess goes far. A few collinear magnetic orders are tried wherever a moment survives, and the relaxation keeps the starting symmetry unless such an order lowers it. All this is at 0 K, for perfectly ordered crystals, without zero-point energy, spin–orbit coupling or a Hubbard U. VASP gives the energies, forces and stresses, and our own optimiser moves the atoms and the cell, with the stress corrected for the finite cutoff."}, "values": {"volume_Å3_per_atom": 15.54, "density_g_per_cm3": 4.64, "formation_energy_eV_per_atom": -0.417, "band_gap_eV": 0.0, "magnetic_order": "none"}, "structure": {"origin_choice": 2, "cell": {"a": 9.548}, "sites": [["Ni", "8a", 0.125, 0.125, 0.125], ["Ni", "16d", 0.5, 0.5, 0.5], ["S", "32e", 0.2582, 0.2582, 0.2582]], "relaxed_in": "rVV10", "starting_structure": "a measured one from the Crystallography Open Database", "before_relaxation": {"space_group": "Fd-3m", "origin_choice": 2, "cell": {"a": 9.457}, "sites": [["Ni", "8a", 0.125, 0.125, 0.125], ["Ni", "16d", 0.5, 0.5, 0.5], ["S", "32e", 0.26, 0.26, 0.26]]}}, "measured": ["Measured at an unlisted temperature: a = 9.457 Å (Arkiv for Mineralogi och Geologi 24, 1, 1947; COD 9009863). Cells that old were often given in kX units, and so may be 0.2% too short. The relaxed volume is 2.9% larger. In the measured cell, the relaxed fractional coordinates put every atom within 0.03 Å of its measured place."], "notes_on_the_results": {"notes": ["Relaxed Ni₃S₄: space group Fd-3m, 14 atoms in the primitive cell, 15.54 Å³ per atom, 4.64 g/cm³", "Neighbours: Ni1 has 4 S at 2.20 Å [NiS₄ tetrahedron]. Ni2 has 6 S at 2.31 Å [NiS₆ octahedron, angles 86 to 94°]. S has 4 Ni (1 at 2.20 and 3 at 2.31 Å). The shortest Ni–Ni distance is 3.38 Å.", "Formation energy: −0.417 eV per atom, from ferromagnetic fcc Ni (space group Fm-3m) and orthorhombic S₈ (space group Fddd).", "Magnetism: no moments. No lower state came from starting with parallel or opposed spins.", "Band gap (rVV10): none, so it is a metal. The density of states at the Fermi level, averaged over about 0.1 eV, is 0.65 per eV per atom."]}, "run_times": {"this_calculation": ["VASP, rVV10 single point, 12 runs (14 atoms): from 44 s (5×5×5 k-mesh, light settings) to 3.3 min (5×5×5 k-mesh, spin-polarised, light settings) on 16 vCPUs, summing to 21 min.", "VASP, rVV10 single point, 3 runs (28 atoms, 64 k-points, spin-polarised, light settings): 4.2 to 7.9 min each on 32 vCPUs (AMD EPYC), summing to 17 min.", "The learned potential PET-OMat, finite-difference Hessian to precondition DFT's relaxation (14 atoms): 9 s on 4 vCPUs (AMD EPYC).", "VASP, rVV10 relaxation (14 atoms, 5×5×5 k-mesh, 3 steps): 3.2 min on 16 vCPUs (AMD EPYC).", "VASP, rVV10 single point with band energies (14 atoms, 6×6×6 k-mesh, bands at 29 k-points): 2.1 min on 16 vCPUs (AMD EPYC).", "Together these used 16 vCPU-hours."]}}